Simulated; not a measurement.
{"formula": "GeSiON2", "space_group": "P2_1", "property": "large polarons", "method": {"name": "r²SCAN, by Fröhlich's model and Feynman's solution of it, from the band masses, the Born charges and the vibrations at Γ", "program": "dft", "known_error": "In our tests on six simple semiconductors and halides, the electrons' coupling lay within 20% of the value that follows from measurements in five (listed by Devreese, arXiv:cond-mat/0004497) and was half of it in CuCl (whose measured phonon we took from memory), and holes, edges of d or f bands and compounds of Pb, Bi or Po weren't tested."}, "notes": ["Masses are in electron masses, at the polar phonons' energy from each band edge, and α is the Fröhlich coupling. The model leaves out short-range forces, which can trap a carrier whatever its α.", "Here k is in the reciprocal vectors of the cell that is given.", "The remaining notes are on the crystal's structure and ground state.", "The gap in r²SCAN is typically 20 to 30% too narrow, by our tests."], "structure": {"cell": {"a": 5.355, "b": 4.981, "c": 5.374, "beta": 116.65}, "sites": [["Ge", "2a", 0.0245, 0, 0.177], ["Si", "2a", 0.3326, 0.4985, 0.4774], ["O", "2a", 0.2353, 0.4326, 0.7171], ["N", "2a", 0.0929, 0.3566, 0.1696], ["N", "2a", 0.3498, 0.8371, 0.4203]], "relaxed_in": "r²SCAN", "starting_structure": "a calculated one from the Materials Project"}, "values": {"electron_frohlich_coupling": 1.06, "electron_polaron_binding_meV": 103, "electron_polaron_mass_m_e": 0.53, "hole_frohlich_coupling": 3.26, "hole_polaron_binding_meV": 332, "hole_polaron_mass_m_e": null, "mean_longitudinal_polar_phonon_meV": 96}, "ground_state": {"method": "r²SCAN", "program": "dft", "energy_above_hull_meV_per_atom": 50, "magnetic_order": "none"}, "notes_on_the_results": {"notes": ["ε∞ is 3.48 and ε₀ is 6.46, and 1/ε∞ − 1/ε₀, as a mean over directions, is 0.132. The longitudinal polar modes that screen most lie between 45 and 137 meV. One mean stands for them only roughly.", "Electrons, at Γ: the conductivity mass is 0.44, and α uses ⟨√m⟩² = 0.43. Summed over the polar modes, α is 1.06, and with a mean phonon of 96 meV the length √(ħ/2mω) is 9.6 Å. The polaron is bound by 103 meV, and its mass is 0.53.", "Holes, at a point near k = (0.33, 0, −0.33): the conductivity mass is 4.1, and α uses ⟨√m⟩² = 4.0. Summed over the polar modes, α is 3.26, and with a mean phonon of 97 meV the length √(ħ/2mω) is 3.1 Å. The polaron is bound by 332 meV, and its mass is 12. With the band's anisotropy, the coupling adds to the polaron's mass, to first order, as α = 4.55 would in a round band. By direction and band, the masses run from about 1.6 to 90 or more, so one mass stands for them only roughly. So heavy a carrier, with so short a length, may really be a small polaron, which this model doesn't describe. Many carriers would lie further from the edge than the band was followed, so the conductivity mass and the polaron's mass are rough. The band is no ellipsoid, and by a rough estimate its warping could change the polaron's mass by over a fifth. So the polaron's mass counts as no value. At Γ the valence bands are within 0.02 eV of this edge, which a parabola with that conductivity mass wouldn't be, so the holes' values are rough.", "Each band within 0.12 eV of an edge is calculated out to 0.4 Å⁻¹ from it, and interpolated smoothly between the calculated directions. The conductivity mass is from the carriers' mean squared speed in those bands, by Boltzmann's weights. Their kT is set to two fifths of the phonons' energy, so that a parabolic band's current would be carried at that energy.", "For the coupling and the range of masses, a band is taken as a parabola in each direction, which understates α and the polaron's mass where it flattens further out. Where it doesn't reach the phonons' energy, the parabola is fitted where it comes nearest to that, and is rough. In the coupling, a split-off band counts by its Boltzmann factor at 300 K, or is left out if it's over 0.04 eV away and flat in some direction. A polaron's mass is the conductivity mass times the factor that Feynman's whole solution gives for the ellipsoid that best fits its band."]}, "run_times": {"this_property": ["r²SCAN DFPT Γ-point phonons, permittivity and Born charges with their ground state (10 atoms, 72 k-points, further k-points of its own for the field's response): 15 s on 16 vCPUs (AMD EPYC).", "r²SCAN single point with band energies (10 atoms, 72 k-points, bands at 105 k-points): 13 s on 4 vCPUs (AMD EPYC).", "r²SCAN single point with band energies (10 atoms, 72 k-points, bands at 196 k-points): 13 s on 16 vCPUs (Intel Xeon).", "r²SCAN single point with band energies (10 atoms, 72 k-points, bands at 197 k-points): 15 s on 4 vCPUs (Intel Xeon).", "Together these used 9.3 vCPU-minutes."]}}